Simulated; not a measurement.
{"formula": "CsSc(SeO3)2", "space_group": "Pnma", "property": "the band gap in the modified Becke–Johnson potential, a semilocal stand-in for a hybrid", "method": {"name": "the mBJ potential, starting from the crystal as relaxed in r²SCAN", "program": "VASP 6.6.1", "run_in": "mBJ", "in_general": "Tran and Blaha's potential (2009) is made for gaps. It is self-consistent on the ground state's structure and magnetic order, without spin–orbit coupling. In our tests against measured gaps, it erred by 0.2 eV without bias for 29 common s–p semiconductors, where r²SCAN was 0.55 too low. mBJ averaged 0.7 too low for wide-gap insulators, 0.4 for empty d shells and 1.3 for copper(I). Open d shells can be far off. VASP gives the potential and its levels, and our own scripts find the band edges.", "caveats": ["The authors of mBJ fitted its two parameters to the measured band gaps of 23 solids, and this crystal may have been among them."]}, "structure": {"cell": {"a": 17.629, "b": 5.629, "c": 7.015}, "sites": [["Cs", "4c", 0.1064, 0.25, 0.1299], ["Sc", "4c", 0.3705, 0.25, 0.1465], ["Se", "4c", 0.0314, 0.25, 0.6091], ["Se", "4c", 0.2505, 0.25, 0.5844], ["O", "4c", 0.315, 0.25, 0.405], ["O", "4c", 0.4348, 0.25, 0.8848], ["O", "8d", 0.0524, 0.0139, 0.7518], ["O", "8d", 0.1953, 0.0164, 0.5209]], "relaxed_in": "r²SCAN", "starting_structure": "a measured one from the Crystallography Open Database"}, "values": {"band_gap_in_mBJ_in_eV": 5.11, "excess_of_the_least_direct_gap_over_the_band_gap_in_mBJ_in_eV": 0}, "notes_on_the_results": {"notes": ["Band gap in mBJ, by VASP, on the structure that r²SCAN gave: 5.11 eV, direct, at a point near k = (0, 0, 0.2). Here k is in the reciprocal axes of the conventional cell.", "The potential's strength c, which follows from the cell's mean of |∇ρ|/ρ, is 1.42. Becke and Johnson's own potential has c = 1.", "Band gap in r²SCAN itself, by our DFT code in the ground state: 4.76 eV, indirect, from a point near k = (0, 0.25, 0.27) to the zone-boundary point k = (0, 0.5, 0.5)."]}, "run_times": {"this_calculation": ["VASP, mBJ ground state and band-edge search (40 atoms, 16 k-points): 45 min on 16 vCPUs (AMD EPYC)."]}}